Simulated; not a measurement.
{"formula": "Tl2ReI2Br4", "space_group": "C2/m", "property": "refractive index and optical absorption", "method": {"name": "r²SCAN+rVV10 by independent particles, moved to HSE06's gap, without excitons, local fields, phonons or spin–orbit coupling", "program": "dft", "known_error": "We have no test on magnets, and in our tests on 54 other crystals with direct gaps over 1.2 eV, it missed the refractive index measured below the gap by 3% on average."}, "notes": ["Spin–orbit coupling, which is left out, may change the gap and this spectrum.", "The onsets share the error of HSE06's gap. In our one test on a magnet of a 4d or 5d metal HSE06's gap was about 2 eV wider than the measured one, and in 44 magnetic insulators of 3d metals it missed by 0.7 eV on average.", "The remaining notes are on the crystal's structure and ground state.", "The crystal's structure is within 0.1 Å of space group I4/m.", "Without a U, the gap in r²SCAN+rVV10 of a compound with moments on an open d shell can be several times too narrow.", "With spin–orbit coupling a gap in r²SCAN+rVV10 is usually too narrow, so it needn't be nearer the real one than the gap without.", "The magnetic orders were compared without spin–orbit coupling, which is strong on Re, and can change which is lowest.", "r²SCAN+rVV10 can choose the wrong magnetic order, or give one to a crystal that really has none."], "values": {"refractive_index_at_long_wavelengths": 2.37, "electronic_permittivity": 5.62, "refractive_index_at_589_nm": 2.59, "refractive_index_at_589_nm_by_polarisation": {"at 11° from a": 2.57, "at 56° from c": 2.59, "along b": 2.6}, "birefringence_at_long_wavelengths": 0.019, "birefringence_at_589_nm": 0.03, "abbe_number": null, "onset_of_direct_absorption_at_1_per_μm_eV": 2.54, "onset_above_band_gap_eV": 0.34, "onset_of_direct_absorption_at_10_per_μm_eV": 2.67, "direct_absorption_at_589_nm_per_μm": 0, "efficiency_of_an_ideal_solar_cell_0.5_μm_thick_by_direct_absorption_percent": 10.1}, "structure": {"cell": {"a": 10.194, "b": 11.176, "c": 7.198, "beta": 135.12}, "sites": [["Tl", "4h", 0, 0.2496, 0.5], ["Re", "2a", 0, 0, 0], ["I", "4g", 0, 0.2443, 0], ["Br", "4i", 0.1901, 0, 0.4834], ["Br", "4i", 0.2927, 0, 0.1037]], "relaxed_in": "r²SCAN+rVV10", "starting_structure": "a calculated one from the Alexandria database"}, "ground_state": {"method": "r²SCAN+rVV10", "program": "dft", "energy_above_hull_meV_per_atom": 1, "magnetic_order": "antiferromagnetic"}, "notes_on_the_results": {"notes": ["Every transition is moved up by 0.79 eV, which makes the least direct gap 2.41 eV, as in HSE06. The band gap in HSE06 is 2.20 eV, and without phonons nothing is absorbed between the two.", "The transition across r²SCAN+rVV10's least direct gap is forbidden or nearly so: its Kane energy 2|p|²/m is under 0.01 eV. The first transition at that point whose mean Kane energy is 1 eV or more lies 2.16 eV higher.", "The polarisations' onsets lie close together: their spread, from where one reaches 1 per μm to where all do, is 0.04 eV.", "Up to 9 eV, the mean ε₂, smoothed by 0.1 eV, has peaks of 2.6 at 2.8 eV, 3.3 at 3.3 eV and 6.9 at 5.7 eV.", "The mean index rises by 0.4069 from 656 to 486 nm, for an Abbe number of 3.9, which doesn't count, since the crystal absorbs at or near those wavelengths.", "Sunlight (AM1.5G) offers 10.7 mA/cm² above the band gap of 2.20 eV, of which a film 500 nm thick on a mirror, with no reflection at its front, absorbs 5.8 by direct transitions. With only the radiative loss of a perfect absorber with that gap, a film's efficiency would be 10.1%.", "In a magnet one shift for all transitions is crude, and those within an ion's own shell, which colour many such crystals, are missing. With Tl, spin–orbit coupling could lower the edge by anything from almost nothing to about 1.2 eV, and no value from this spectrum is corrected for that. If p, d or f levels of Tl, Re and I form a band edge, spin–orbit coupling mixes them, which can brighten a weak or forbidden transition, though not one that parity forbids."]}, "run_times": {"this_property": ["HSE06 single point with band energies (18 atoms, 12 k-points, bands at 6 k-points, spin-polarised): 80 s on 16 vCPUs (Intel Xeon).", "r²SCAN+rVV10 single point with independent-particle optics (18 atoms, 64 k-points, 213 bands, k·p interpolation between the k-points, spin-polarised): 2.8 min on 16 vCPUs (Intel Xeon).", "r²SCAN+rVV10 single point with independent-particle optics (18 atoms, 64 k-points, 1 k-point for the optics, 45 empty bands, spin-polarised): 83 s on 16 vCPUs (Intel Xeon).", "Together these used 88 vCPU-minutes."]}}